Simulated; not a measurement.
{"formula": "CuSO4·3H2O", "space_group": "Cc", "property": "orbital make-up of the electronic states", "method": {"name": "r²SCAN+U (U = 3 eV on Cu), with Löwdin's projections of the states", "program": "our DFT code", "known_error": "In our tests on eleven compounds of Cr to Ni, VASP's U, which acts on other orbitals than our DFT code's, gave the d states 1 to 9 points more of the valence edge, in one made the lowest empty state another band's, and moved the d states' centre up by up to 0.4 eV and the anion's p down by up to 0.6 in the five where those were compared, while another choice of orbitals often changes a share by 10 to 60% of itself."}, "notes": ["Our DFT code projects the states on free atoms' orbitals, made orthogonal by Löwdin's method, and our own script averages over energy, so counts and shares are approximate.", "A shell's centre is the mean energy of the middle 80% of its filled states, over all its element's atoms, and its marks are the means around their 10% and 90% points. Its count includes its share of the bonds, so a formally empty shell has one too.", "What a shell has below the lowest energy that is counted, as in the 2s bands of N, O and F, is left out, so its count can be short.", "Energies are from the valence-band top, and states are counted down to −12 eV. A shell may have gaps between its marks, so its centre is a mean and needn't be a level. Weight in a distant band can pull a mark far out, and the centre too.", "The U lowers the filled states of the shell that it acts on and raises the empty ones, so these figures depend on its size.", "The shares of the highest filled and the lowest empty state are means over any states that are degenerate with them. Those within 0.3 eV can differ, since a flatter band nearby can outweigh that state.", "The rest of the states lies in shells that aren't named, such as most elements' outer s, or in no orbital, as between the atoms. Most metals' empty p shells aren't projected on, so their neighbours' counts and shares take in part of that weight.", "The remaining notes are on the crystal's structure and ground state.", "In our tests on ten oxides and oxychlorides of divalent Cu, the gap in r²SCAN with a U missed measured ones by 0.4 eV on average, and was from 1.0 too narrow to 0.4 too wide.", "r²SCAN+U can choose the wrong magnetic order, or give one to a crystal that really has none."], "caution": "The crystal's structure or ground state is in some doubt; see the notes after the results.", "structure": {"cell": {"a": 5.518, "b": 13.042, "c": 7.368, "beta": 95.93}, "sites": [["Cu", "4a", 0, 0.1343, 0], ["H", "4a", 0.0585, 0.333, 0.5277], ["H", "4a", 0.0837, 0.103, 0.3503], ["H", "4a", 0.1974, 0.3101, 0.723], ["H", "4a", 0.2371, 0.1969, 0.2869], ["H", "4a", 0.3462, 0.0829, 0.7904], ["H", "4a", 0.381, 0.0288, 0.9837], ["S", "4a", 0.2399, 0.3864, 0.0826], ["O", "4a", 0.0207, 0.4453, 0.1172], ["O", "4a", 0.1712, 0.1297, 0.2504], ["O", "4a", 0.179, 0.3039, 0.9491], ["O", "4a", 0.211, 0.3065, 0.5904], ["O", "4a", 0.3122, 0.0909, 0.9183], ["O", "4a", 0.3373, 0.3343, 0.2566], ["O", "4a", 0.4257, 0.4551, 0.0181]], "relaxed_in": "r²SCAN+U (U = 3 eV on Cu)", "starting_structure": "a measured one from the Crystallography Open Database"}, "values": {"filled_shells": {"Cu 3d": {"electrons_per_atom": 9.2, "centre_eV": -3.17, "lower_mark_eV": -5.6, "upper_mark_eV": -1.4}, "H 1s": {"electrons_per_atom": 0.4, "centre_eV": -7.37, "lower_mark_eV": -8.6, "upper_mark_eV": -4.4}, "S 3p": {"electrons_per_atom": 1.2, "centre_eV": -6.03, "lower_mark_eV": -7.6, "upper_mark_eV": -3.4}, "O 2p": {"electrons_per_atom": 5.0, "centre_eV": -3.56, "lower_mark_eV": -7.6, "upper_mark_eV": -0.6}}, "shares_within_0.3_eV_of_the_valence_band_top_percent": {"O 2p": 85, "Cu 3d": 13, "the rest": 2}, "shares_within_0.3_eV_of_the_conduction_band_bottom_percent": {"Cu 3d": 73, "O 2p": 21, "the rest": 5}, "shares_of_the_highest_filled_state_percent": {"O 2p": 75, "Cu 3d": 23, "the rest": 2}, "shares_of_the_lowest_empty_state_percent": {"Cu 3d": 74, "O 2p": 19, "H 1s": 1, "the rest": 6}, "other_spins_edge_below_the_valence_band_top_eV": 0.17, "other_spins_edge_above_the_conduction_band_bottom_eV": 3.02, "top_and_bottom_have_opposite_spins": false}, "ground_state": {"method": "r²SCAN+U", "program": "our DFT code", "energy_above_hull_meV_per_atom": 0, "magnetic_order": "ferromagnetic", "kind_of_order_is_decided_in_this_method": false}, "notes_on_the_results": {"notes": ["The remaining notes are on the crystal's structure and ground state.", "The magnetic order is undecided, since the lowest states are too close to rank with confidence.", "The gap depends on the order: in r²SCAN+U and on the same k-points, another state, with opposed spins and no net moment, has a gap that is 0.11 eV wider.", "The electrons with a U may settle in several states, and this is the lowest that a search found in this cell."]}, "run_times": {"this_property": ["Our DFT code, r²SCAN+U single point with density of states (30 atoms, 100 k-points, 968-point k-mesh for the density of states, spin-polarised): 3.2 min on 16 vCPUs (AMD EPYC)."]}}